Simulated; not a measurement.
{"formula": "Ni2HTeO6", "space_group": "P1", "property": "electric field gradients and quadrupole couplings", "method": {"name": "r²SCAN+U (U = 2.4 eV on Ni)", "program": "our DFT code", "known_error": "In our tests on 74 crystals, none a known magnet or with a U, 83 quadrupole couplings lay typically 10% from the measured ones, but small ones can be far off, and in four salts with nearly degenerate d orbitals Fe's Mössbauer splittings were mostly 1.6 to 3 times too large."}, "notes": ["The gradients are for atoms at rest. Vzz is the tensor's principal value of largest size. A coupling is the size of eQVzz/h, for the isotope's tabulated quadrupole moment Q (Stone, IAEA, INDC(NDS)-0833, 2021). A site's number counts its element's sites in the structure's order.", "Spin–orbit coupling is left out, which can move the gradients at and beside Te. In our tests it moved some heavy elements' by next to nothing, and Bi's in Bi₂Se₃ by over half.", "The gradients are those of the magnetic state, whose order, uneven filling of the orbitals or slight distortion can give a site a gradient or an asymmetry that the structure's symmetry forbids. Where it makes a site's atoms differ, the largest is given. An NQR line leaves out the hyperfine field of that order, which would split it.", "Our tests had no ²H. Where water or a CH₃, NH₃ or NH₄ group turns, a measured coupling is an average, and can be far smaller.", "The remaining notes are on the crystal's structure and ground state.", "In our tests on oxides of divalent Mn or Ni, the gap in r²SCAN with a U was mostly too narrow, by up to 1.8 eV.", "r²SCAN+U can choose the wrong magnetic order, or give one to a crystal that really has none."], "caution": "Some of these results are doubtful; see the notes after them.", "structure": {"cell": {"a": 4.903, "b": 5.102, "c": 5.464, "alpha": 63.99, "beta": 89.53, "gamma": 60.98}, "sites": [["Ni", "1a", 0, 0, 0], ["Ni", "1a", 0.4673, 0.0499, 0.4532], ["H", "1a", 0.392, 0.522, 0.7057], ["Te", "1a", 0.7917, 0.4082, 0.4036], ["O", "1a", 0.0806, 0.2093, 0.2108], ["O", "1a", 0.1859, 0.2143, 0.6678], ["O", "1a", 0.4047, 0.5291, 0.2003], ["O", "1a", 0.5852, 0.5346, 0.6937], ["O", "1a", 0.7173, 0.8615, 0.2277], ["O", "1a", 0.8322, 0.9707, 0.6583]], "relaxed_in": "r²SCAN+U (U = 2.4 eV on Ni)", "starting_structure": "a calculated one from the Alexandria database"}, "values": {"sites": {"Ni1": {"Vzz_1e21_V_per_m2": -0.84, "asymmetry": 0.42, "isotope": "61Ni", "quadrupole_coupling_size_MHz": 3.28, "highest_NQR_line_MHz": 1.69}, "Ni2": {"Vzz_1e21_V_per_m2": -4.11, "asymmetry": 0.41, "isotope": "61Ni", "quadrupole_coupling_size_MHz": 16.1, "highest_NQR_line_MHz": 8.28}, "H": {"Vzz_1e21_V_per_m2": 3.68, "asymmetry": 0.03, "isotope": "2H", "quadrupole_coupling_size_MHz": 0.254, "highest_NQR_line_MHz": 0.192}, "Te": {"Vzz_1e21_V_per_m2": 13.0, "asymmetry": 0.51}, "O1": {"Vzz_1e21_V_per_m2": -12.7, "asymmetry": 0.39, "Vzz_axis": "at 87° to its shortest bond (to Ni)", "isotope": "17O", "quadrupole_coupling_size_MHz": 7.84, "highest_NQR_line_MHz": 2.29}, "O2": {"Vzz_1e21_V_per_m2": -10.7, "asymmetry": 0.35, "Vzz_axis": "at 78° to its shortest bond (to Ni)", "isotope": "17O", "quadrupole_coupling_size_MHz": 6.61, "highest_NQR_line_MHz": 1.94}, "O3": {"Vzz_1e21_V_per_m2": 11.4, "asymmetry": 0.81, "Vzz_axis": "towards a neighbouring Te", "isotope": "17O", "quadrupole_coupling_size_MHz": 7.07, "highest_NQR_line_MHz": 1.93}, "O4": {"Vzz_1e21_V_per_m2": 9.59, "asymmetry": 0.34, "Vzz_axis": "at 19° to the line to its nearest atom, an H", "isotope": "17O", "quadrupole_coupling_size_MHz": 5.93, "highest_NQR_line_MHz": 1.74}, "O5": {"Vzz_1e21_V_per_m2": -13.1, "asymmetry": 0.67, "Vzz_axis": "at 85° to its shortest bond (to Te)", "isotope": "17O", "quadrupole_coupling_size_MHz": 8.11, "highest_NQR_line_MHz": 2.27}, "O6": {"Vzz_1e21_V_per_m2": -12.6, "asymmetry": 0.31, "Vzz_axis": "at 83° to its shortest bond (to Ni)", "isotope": "17O", "quadrupole_coupling_size_MHz": 7.82, "highest_NQR_line_MHz": 2.3}}}, "ground_state": {"method": "r²SCAN+U", "program": "our DFT code", "energy_above_hull_meV_per_atom": 80, "magnetic_order": "antiferromagnetic"}, "notes_on_the_results": {"notes": ["By Löwdin's projections, O1's p orbital along the axis of Vzz holds 1.89 electrons, and the two across it 1.59 each on average; O5's p orbital along the axis of Vzz holds 1.89 electrons, and the two across it 1.60 each on average; O6's p orbital along the axis of Vzz holds 1.88 electrons, and the two across it 1.58 each on average. These counts move charge from anions to cations, so they compare only between sites with like neighbours, and to about 0.03 electron. In our tests such counts followed large changes of a gradient, but not always those of about 10%.", "The gradient at Ni1 and Ni2 is less sure than the known error says. In our repeats of gradients over 0.3 × 10²¹ V/m² that passed our other checks, our DFT code's and VASP's sizes differed by over a quarter at 17 of 48 sites of Ni and 12 of 44 of Ir, against 4% of all others.", "Where the asymmetry is near 1, Vzz's sign and axis say little.", "The remaining notes are on the crystal's structure and ground state.", "The electrons with a U may settle in several states, and this is the lowest that a search found in this cell."]}, "run_times": {"this_property": ["Our DFT code, r²SCAN+U single point with electric field gradients (20 atoms, 192 k-points, spin-polarised): 77 s on 16 vCPUs (Intel Xeon).", "Our DFT code, r²SCAN+U single point (20 atoms, 192 k-points, spin-polarised): 2.4 min on 16 vCPUs (Intel Xeon).", "Together these used 59 vCPU-minutes."]}}